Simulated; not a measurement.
{"material": "amorphous SiO₂/largely crystalline HfO₂ with an oxide layer of 75% La and 25% Nb", "family": "dipole layers between amorphous silica and largely crystalline hafnia", "design": {"dopant": "Nb", "codopant": "La", "share": 75}, "added_cations_1e14_per_cm2": {"La": 5.44, "Nb": 1.81}, "method": "Learned potentials made this structure. NEP89 quenched the two films, and PET-MAD relaxed them, and then, with every mass set to 25 u, melted the middle of the stack at 5000 K, held it at 3200 K for 4.5 ps, cooled it to 1400 K in 9 ps and then to 100 K, and relaxed it. r²SCAN at 500 eV (PAW, Γ point, dipole correction) then relaxed it for up to 12 steps, towards 0.12 eV/Å. Atoms tagged 0 stayed where the potentials put them, and those tagged 2 moved as one body. The undoped stacks' and crystalline oxides' values were calculated beforehand in the DFT code, with the same PAW files. A threshold shift is the vacuum step of a blank, which is the same stack with a layer of HfO₂, less this stack's.", "check_against_measurements": "This method missed its check: for six elements, differences between mean shifts were 0.32 V off, where 0.25 was allowed and predicting no change gives 0.44. That supports a large change's direction, and not its size. The other quantities are unchecked. No measured shift was compared for Nb.", "limits": "There is no silicon channel, gate metal or fixed charge, and the layer was put at the interface by hand. The potentials have no explicit long-range electrostatics. PET-MAD's energies favour large dipoles more than r²SCAN's do, so it probably exaggerates differences between layers. The slab's free faces can set its gap. The melt's height is fixed by an assumed volume for each oxide, which the added thickness mostly repeats.", "note": "This is one small glass. Its step scatters from glass to glass by 0.6 to 1.2 V, depending on the layer, so only the mean of many is a prediction. A state's shares are as the DFT code divides it among the atoms, and another division would give other shares.", "zero_of_the_shifts": "The blank only adds HfO₂ to HfO₂, which should shift nothing, yet its vacuum step lies 0.26 ± 0.05 V from that of the stack with no layer, for an unknown cause. So the zero of these shifts is unsure by about that much, and those from the blank were mostly more negative than the measured ones.", "threshold_shift_of_all_cells_V": {"mean": -0.548, "standard_error": 0.065, "cells": 128, "mean_from_the_stack_with_no_layer": -0.283}, "r2SCAN": {"vacuum_step_hafnia_less_silica_eV": -1.137, "slab_gap_eV": 3.664, "highest_filled_state_shares": {"O": 0.94, "Si": 0.0, "Hf": 0.03, "La": 0.01, "Nb": 0.01}, "lowest_empty_state_shares": {"O": 0.35, "Si": 0.0, "Hf": 0.4, "La": 0.24, "Nb": 0.01}, "threshold_shift_V": -1.249, "largest_force_left_eV_per_angstrom": 0.295, "dopants": {"La": {"effective_coordination_number": 5.54, "oxygen_bond_angstrom": 2.414, "share_of_its_oxygens_on_Si": 0.24, "share_of_its_oxygens_on_Hf": 0.69}, "Nb": {"effective_coordination_number": 5.07, "oxygen_bond_angstrom": 1.94, "share_of_its_oxygens_on_Si": 0.18, "share_of_its_oxygens_on_Hf": 0.55}}, "Si_O_Si_bridges": 44, "oxygens_on_one_Si": 8, "O_O_bonds": 0}, "structure_from_the_learned_potentials": {"cell_angstrom": [10.5, 10.5, 30.0], "elements": "O Si Si Si O O O Si O O O Si Si O Si O Si Si Si O Si O O Si O O O Si Si O O O O O Si O O Si O O Si O O O O Si O O Si O O O O Si O Si O O O Si Si O O Si O O O O O O O O Hf O O Hf O O O O Hf O O Hf Hf O Hf O O O Hf O Hf O O O O O Hf O Hf O O O Hf O O Hf O O Hf Hf O O Hf O O O O Hf Hf O O O O Hf O Hf O O Hf O O O Hf O O O Hf O Hf O O Hf O La O Nb O O O La O O Nb La O O O O La O La O La O", "tags": "1110001111100100011011100101100111000101100000110010101100000111001000012121221112122112221111122121211122121111212222112211112222121122222211211111111111111111111111", "positions_angstrom": [[4.444, 2.485, 12.227], [3.387, 3.502, 11.511], [6.276, 7.436, 9.392], [1.159, 3.825, 6.16], [6.919, 7.622, 6.176], [6.469, 1.469, 6.397], [10.147, 4.234, 10.141], [9.221, 3.44, 11.205], [1.291, 0.785, 13.209], [7.686, 10.21, 11.293], [4.094, 6.659, 14.341], [8.874, 3.632, 6.486], [10.361, 4.846, 8.661], [6.704, 9.435, 14.004], [3.841, 4.795, 5.964], [1.033, 4.197, 7.747], [7.846, 0.888, 7.075], [7.524, 0.957, 10.203], [3.824, 9.406, 10.297], [4.77, 3.497, 5.565], [7.234, 5.801, 11.958], [8.994, 0.187, 13.577], [4.774, 7.604, 18.351], [8.081, 8.376, 7.06], [1.217, 0.791, 8.397], [8.196, 6.814, 12.708], [1.856, 8.238, 7.578], [4.431, 5.31, 13.585], [0.946, 10.198, 9.641], [8.982, 2.022, 6.779], [10.392, 9.069, 9.03], [2.034, 2.641, 11.372], [5.049, 8.28, 10.168], [0.274, 8.368, 13.123], [2.26, 1.358, 7.294], [3.602, 4.779, 7.563], [3.718, 9.927, 8.788], [6.145, 9.973, 15.498], [2.317, 4.683, 5.372], [8.078, 4.368, 11.894], [5.235, 1.187, 11.73], [7.567, 8.204, 8.619], [1.594, 2.268, 6.146], [10.159, 4.002, 5.534], [4.715, 6.122, 5.642], [6.066, 3.047, 6.448], [10.177, 2.759, 12.34], [5.971, 1.435, 10.322], [0.318, 7.854, 8.053], [0.245, 6.421, 8.827], [2.162, 9.344, 10.453], [8.157, 9.908, 6.519], [0.311, 0.662, 10.778], [4.162, 3.597, 8.506], [8.448, 2.221, 10.53], [7.57, 10.379, 12.96], [7.372, 3.883, 5.924], [3.384, 2.216, 8.107], [7.768, 0.681, 8.66], [3.17, 9.232, 7.411], [5.41, 7.195, 6.652], [3.961, 3.927, 10.059], [6.828, 6.387, 10.502], [0.853, 1.663, 11.944], [5.585, 6.609, 8.167], [2.811, 0.039, 6.518], [4.302, 10.381, 11.517], [9.612, 7.793, 6.932], [8.996, 4.578, 7.808], [4.389, 8.449, 6.72], [5.712, 3.369, 8.02], [4.544, 4.082, 14.646], [4.219, 0.064, 24.2], [6.276, 4.36, 16.422], [5.692, 0.065, 22.815], [6.045, 1.923, 19.292], [2.927, 8.821, 24.572], [8.212, 7.063, 22.62], [7.64, 2.945, 18.351], [9.627, 9.136, 17.952], [3.192, 0.209, 20.464], [8.215, 3.564, 22.622], [10.349, 4.923, 17.259], [4.22, 3.564, 24.202], [6.804, 5.317, 23.106], [4.377, 8.997, 20.613], [4.206, 4.035, 16.794], [5.687, 7.065, 22.812], [0.12, 1.814, 24.623], [0.12, 8.815, 24.625], [3.591, 3.854, 20.509], [2.217, 3.584, 19.051], [8.49, 7.85, 16.856], [7.034, 1.614, 20.991], [1.895, 10.362, 18.907], [2.966, 0.065, 22.614], [5.367, 8.813, 24.628], [9.636, 8.894, 20.702], [9.472, 3.564, 24.203], [7.196, 0.175, 18.823], [1.553, 5.318, 23.101], [0.477, 2.197, 17.718], [2.991, 2.632, 16.195], [7.005, 8.757, 20.693], [1.557, 1.816, 23.099], [0.436, 7.067, 22.81], [0.214, 0.762, 15.676], [6.807, 1.814, 23.108], [4.821, 3.455, 18.656], [10.249, 4.119, 19.821], [5.702, 9.13, 19.075], [0.625, 8.743, 19.359], [5.692, 3.565, 22.815], [4.652, 5.543, 20.601], [1.556, 8.817, 23.098], [0.441, 0.066, 22.809], [0.118, 5.316, 24.625], [5.365, 5.316, 24.628], [0.386, 5.41, 14.189], [1.216, 5.411, 18.661], [9.469, 7.065, 24.202], [8.218, 0.058, 22.622], [2.058, 5.475, 20.782], [4.57, 9.793, 15.779], [2.769, 5.379, 17.026], [8.316, 10.438, 20.56], [2.964, 3.567, 22.618], [9.474, 0.062, 24.201], [8.178, 5.317, 24.576], [8.18, 1.817, 24.577], [9.671, 6.891, 14.033], [2.924, 5.32, 24.572], [5.942, 5.318, 12.85], [10.396, 6.828, 19.274], [6.805, 8.815, 23.105], [2.96, 7.074, 22.616], [0.439, 3.567, 22.81], [2.928, 1.817, 24.571], [4.216, 7.066, 24.2], [5.368, 1.814, 24.628], [3.414, 7.144, 20.422], [4.362, 1.951, 20.712], [8.178, 8.814, 24.578], [8.147, 4.577, 17.188], [4.618, 0.338, 18.785], [0.66, 3.637, 15.484], [3.356, 4.827, 12.429], [0.501, 2.484, 19.549], [6.87, 8.993, 16.658], [1.7, 1.741, 20.953], [7.83, 6.42, 18.2], [8.882, 1.027, 17.109], [9.684, 1.104, 19.724], [1.812, 9.198, 15.343], [0.37, 9.851, 14.269], [8.551, 6.73, 20.358], [2.198, 7.35, 18.75], [8.486, 6.207, 15.65], [9.575, 8.552, 15.308], [8.742, 3.221, 15.737], [2.437, 0.561, 16.731], [6.706, 0.997, 15.729], [6.774, 3.11, 14.47], [6.427, 1.147, 12.882], [3.477, 7.639, 16.264], [1.882, 8.803, 21.005]]}, "structure_after_r2SCAN": {"cell_angstrom": [10.5, 10.5, 30.0], "elements": "O Si Si Si O O O Si O O O Si Si O Si O Si Si Si O Si O O Si O O O Si Si O O O O O Si O O Si O O Si O O O O Si O O Si O O O O Si O Si O O O Si Si O O Si O O O O O O O O Hf O O Hf O O O O Hf O O Hf Hf O Hf O O O Hf O Hf O O O O O Hf O Hf O O O Hf O O Hf O O Hf Hf O O Hf O O O O Hf Hf O O O O Hf O Hf O O Hf O O O Hf O O O Hf O Hf O O Hf O La O Nb O O O La O O Nb La O O O O La O La O La O", "tags": "1110001111100100011011100101100111000101100000110010101100000111001000012121221112122112221111122121211122121111212222112211112222121122222211211111111111111111111111", "positions_angstrom": [[4.328, 2.504, 12.148], [3.314, 3.552, 11.43], [6.269, 7.455, 9.373], [1.159, 3.825, 6.16], [6.919, 7.622, 6.176], [6.469, 1.469, 6.397], [10.114, 4.297, 10.149], [9.163, 3.541, 11.208], [1.352, 0.962, 13.116], [7.748, 10.356, 11.32], [3.956, 6.703, 14.235], [8.874, 3.632, 6.486], [10.361, 4.846, 8.661], [6.823, 9.591, 14.032], [3.841, 4.795, 5.964], [1.033, 4.197, 7.747], [7.846, 0.888, 7.075], [7.5, 1.039, 10.187], [3.806, 9.405, 10.298], [4.77, 3.497, 5.565], [7.189, 5.91, 11.925], [8.937, 0.599, 13.642], [4.655, 8.04, 18.254], [8.081, 8.376, 7.06], [1.217, 0.791, 8.397], [8.02, 7.002, 12.698], [1.856, 8.238, 7.578], [4.34, 5.393, 13.438], [0.922, 10.212, 9.644], [8.982, 2.022, 6.779], [10.392, 9.069, 9.03], [1.949, 2.741, 11.19], [5.042, 8.285, 10.164], [0.004, 8.803, 13.036], [2.26, 1.358, 7.294], [3.602, 4.779, 7.563], [3.718, 9.927, 8.788], [6.221, 10.216, 15.469], [2.317, 4.683, 5.372], [8.06, 4.486, 11.95], [5.171, 1.222, 11.688], [7.567, 8.204, 8.619], [1.594, 2.268, 6.146], [10.159, 4.002, 5.534], [4.715, 6.122, 5.642], [6.066, 3.047, 6.448], [10.146, 2.845, 12.3], [5.921, 1.441, 10.281], [0.318, 7.854, 8.053], [0.245, 6.421, 8.827], [2.142, 9.363, 10.451], [8.157, 9.908, 6.519], [0.258, 0.715, 10.737], [4.162, 3.597, 8.506], [8.341, 2.372, 10.496], [7.592, 10.589, 12.965], [7.372, 3.883, 5.924], [3.384, 2.216, 8.107], [7.768, 0.681, 8.66], [3.17, 9.232, 7.411], [5.41, 7.195, 6.652], [3.982, 3.991, 10.032], [6.854, 6.386, 10.426], [0.818, 1.763, 11.851], [5.585, 6.609, 8.167], [2.811, 0.039, 6.518], [4.284, 10.384, 11.512], [9.612, 7.793, 6.932], [8.996, 4.578, 7.808], [4.389, 8.449, 6.72], [5.712, 3.369, 8.02], [4.5, 4.131, 14.445], [4.112, 0.631, 23.862], [6.157, 4.846, 16.165], [5.584, 0.632, 22.477], [5.954, 2.415, 19.044], [2.819, 9.389, 24.234], [8.104, 7.631, 22.283], [7.498, 3.422, 18.101], [9.408, 9.968, 17.923], [3.102, 0.749, 20.15], [8.108, 4.132, 22.284], [10.293, 5.396, 16.918], [4.112, 4.132, 23.865], [6.696, 5.885, 22.768], [4.292, 9.552, 20.35], [4.107, 4.51, 16.524], [5.579, 7.633, 22.475], [0.013, 2.381, 24.285], [0.012, 9.383, 24.287], [3.412, 4.326, 20.186], [1.996, 4.183, 18.762], [8.609, 8.216, 16.998], [6.959, 2.139, 20.7], [1.808, 10.959, 18.566], [2.859, 0.633, 22.276], [5.26, 9.381, 24.29], [9.634, 9.327, 20.452], [9.364, 4.132, 23.865], [7.082, 0.708, 18.596], [1.446, 5.886, 22.763], [0.181, 2.839, 17.555], [2.768, 3.147, 16.05], [6.919, 9.295, 20.448], [1.449, 2.384, 22.762], [0.328, 7.635, 22.472], [0.294, 1.201, 15.548], [6.699, 2.382, 22.77], [4.639, 3.91, 18.358], [10.048, 4.906, 19.547], [5.661, 9.611, 18.847], [0.568, 9.376, 19.019], [5.584, 4.133, 22.478], [4.438, 6.003, 20.327], [1.448, 9.384, 22.76], [0.333, 0.634, 22.471], [0.01, 5.883, 24.287], [5.257, 5.883, 24.291], [0.189, 5.821, 13.963], [1.126, 6.024, 18.249], [9.362, 7.633, 23.864], [8.11, 0.626, 22.284], [1.828, 6.139, 20.418], [4.621, 10.078, 15.623], [2.708, 5.884, 16.832], [8.291, 10.884, 20.246], [2.857, 4.134, 22.28], [9.367, 0.63, 23.864], [8.07, 5.885, 24.238], [8.073, 2.384, 24.239], [9.5, 7.298, 13.996], [2.817, 5.888, 24.234], [5.836, 5.424, 12.705], [10.166, 7.599, 18.376], [6.697, 9.382, 22.768], [2.852, 7.642, 22.278], [0.331, 4.135, 22.472], [2.82, 2.385, 24.233], [4.109, 7.634, 23.863], [5.26, 2.382, 24.29], [3.336, 7.691, 20.095], [4.271, 2.472, 20.436], [8.07, 9.382, 24.241], [7.984, 5.055, 16.962], [4.52, 0.822, 18.479], [0.5, 3.975, 15.227], [3.235, 4.889, 12.328], [0.291, 3.182, 19.333], [6.86, 9.312, 16.718], [1.627, 2.386, 20.614], [7.716, 6.733, 18.21], [8.784, 1.514, 16.919], [9.608, 1.753, 19.669], [1.847, 9.533, 15.236], [0.324, 10.176, 14.28], [8.87, 6.992, 20.177], [2.076, 7.952, 18.422], [8.331, 6.735, 15.627], [9.689, 8.897, 15.424], [8.604, 3.669, 15.498], [2.624, 0.988, 16.456], [6.677, 1.28, 15.606], [6.724, 3.326, 14.271], [6.351, 1.247, 12.839], [3.484, 8.004, 16.063], [1.8, 9.404, 20.663]]}, "run_times": ["melt and quench of 2 cells with the learned potential PET-MAD, 64 runs (166 atoms): 2,450 to 6,468 s each on 4 vCPUs (AMD EPYC, Intel Xeon).", "r²SCAN relaxation, 128 runs (166 atoms): 124 to 1,191 s each on 16 vCPUs (AMD EPYC, Intel Xeon).", "HSE06 single point, 4 runs (166 atoms): 526 to 824 s each on 16 vCPUs (AMD EPYC, Intel Xeon)."]}